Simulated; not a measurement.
{"formula": "Tl5At2F3", "space_group": "C2/m", "property": "refractive index and optical absorption", "method": {"name": "r²SCAN+rVV10 by independent particles, moved to HSE06's gap, without excitons, local fields, phonons or spin–orbit coupling", "program": "dft", "known_error": "In our tests on 54 crystals with direct gaps over 1.2 eV, it missed the refractive index measured below the gap by 3% on average, while Abbe numbers were about a quarter too high, and absorption near the edge was often only half the measured."}, "notes": ["If p, d or f levels of Tl and At form a band edge, spin–orbit coupling mixes them, which can brighten a weak or forbidden transition, though not one that parity forbids.", "The onsets share the error of HSE06's gap. In our tests on ten halides of Tl or Pb, HSE06 without spin–orbit coupling missed the measured gap by 0.3 eV on average, either way.", "In our tests on five halides of Tl or Pb, HSE06's gap with the coupling was 0.4 to 1.0 eV narrower than the measured one.", "Coordinates of k are in the reciprocal axes of the conventional cell.", "The remaining notes are on the crystal's structure and ground state.", "Nearly all the compounds of At from which the hull is built are copies of like elements' compounds, so a missing competing phase is likelier than usual.", "Spin–orbit coupling, left out unless a result names it, is strong in At. In our r²SCAN tests it raised four astatides' formation energies by 0.2 eV per At atom, lowered KAtF₄'s by as much, and narrowed the astatides' gaps by up to 0.9 eV.", "Without spin–orbit coupling, the gap in r²SCAN+rVV10 of a halide of Tl or Pb is typically about 10% too narrow.", "With spin–orbit coupling a gap in r²SCAN+rVV10 is usually too narrow, so it needn't be nearer the real one than the gap without."], "caution": "Some of these results are doubtful; see the notes after them.", "values": {"refractive_index_at_long_wavelengths": 2.49, "electronic_permittivity": 6.2, "refractive_index_at_589_nm": 2.75, "refractive_index_at_589_nm_by_polarisation": {"at 37° from c": 2.65, "along b": 2.76, "at 42° from a": 2.83}, "birefringence_at_long_wavelengths": 0.123, "birefringence_at_589_nm": 0.17, "abbe_number": null, "onset_of_direct_absorption_at_1_per_μm_eV": 2.76, "onset_above_band_gap_eV": 0.56, "onset_of_direct_absorption_at_10_per_μm_eV": 2.92, "direct_absorption_at_589_nm_per_μm": 0, "efficiency_of_an_ideal_solar_cell_0.5_μm_thick_by_direct_absorption_percent": 6.6}, "structure": {"cell": {"a": 12.461, "b": 4.988, "c": 9.121, "beta": 94.43}, "sites": [["Tl", "2a", 0, 0, 0], ["Tl", "4i", 0.1364, 0, 0.4427], ["Tl", "4i", 0.4009, 0, 0.2573], ["At", "4i", 0.329, 0, 0.8358], ["F", "2d", 0, 0.5, 0.5], ["F", "4i", 0.035, 0, 0.6944]], "relaxed_in": "r²SCAN+rVV10", "starting_structure": "a guess, made by putting other elements into another crystal's structure, with its cell estimated from like compounds, by learned potentials and a fit to DFT's volumes"}, "ground_state": {"method": "r²SCAN+rVV10", "program": "dft", "energy_above_hull_meV_per_atom": 32, "magnetic_order": "none"}, "notes_on_the_results": {"notes": ["Every transition is moved up by 0.36 eV, which makes the least direct gap 2.54 eV, as in HSE06. The band gap in HSE06 is 2.20 eV, and without phonons nothing is absorbed between the two.", "The transition across r²SCAN+rVV10's least direct gap, at a point near k = (0, 0.42, 0.5), is weak: its Kane energy 2|p|²/m is 0.12 eV, as a mean over polarisations. The first transition at that point whose mean Kane energy is 1 eV or more lies 0.49 eV higher.", "The polarisations' onsets lie close together: their spread, from where one reaches 1 per μm to where all do, is 0.07 eV.", "Up to 10 eV, the mean ε₂, smoothed by 0.1 eV, has a peak of 8.8 at 4.5 eV.", "The mean index rises by 0.2985 from 656 to 486 nm, for an Abbe number of 5.9, which doesn't count, since the crystal absorbs at or near those wavelengths.", "Sunlight (AM1.5G) offers 10.6 mA/cm² above the band gap of 2.20 eV, of which a film 500 nm thick on a mirror, with no reflection at its front, absorbs 3.8 by direct transitions. With only the radiative loss of a perfect absorber with that gap, a film's efficiency would be 6.6%. With so indirect a gap a real film also absorbs with a phonon's help, as silicon does, and could be far more efficient.", "Spin–orbit coupling, which is left out, narrows the least direct gap by 0.53 eV, and may move the onsets by as much. The absorption at 589 nm could then be much stronger. A solar cell's efficiency could be far from this one.", "The remaining notes are on the crystal's structure and ground state.", "The crystal's relaxation moved far from the starting structure."]}, "run_times": {"this_property": ["HSE06 single point with band energies (10 atoms, 30 k-points, bands at 7 k-points): 43 s on 16 vCPUs (Intel Xeon).", "r²SCAN+rVV10 single point with independent-particle optics, 2 runs (10 atoms, 60 k-points): 53 s (1 k-point for the optics, 19 empty bands) and 19 min (51 empty bands, k·p interpolation between the k-points) on 4 vCPUs (Intel Xeon).", "Together these used 91 vCPU-minutes."]}}